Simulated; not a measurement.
{"formula": "La2Au4SnBi", "space_group": "P-3m1", "property": "surface energy and work function", "of": {"face": "(1 0 -1 0)", "terminations": ["LaAu2, with LaAu2 at 1.40 Å beneath it as cut", "SnBi, with LaAu2 at 1.40 Å beneath it as cut"]}, "method": {"name": "r²SCAN on a slab", "program": "dft", "known_error": "In our r²SCAN tests, work functions were 0.2 eV too low on average and up to 0.7 (37 faces of 16 crystals), and five elements' mean surface energies within 21% of measurement; compounds' are untested."}, "notes": ["The surface stress is rough: in our test on one face of a metal, it went from 0.8 to 1.9 N/m with the mesh and the thickness.", "The slab's two sides differ, so its energy and stress are their means, and any pair of numbers is in the order of the terminations.", "The slab is bare and stoichiometric. A learned potential (PET-OMat) chose its cut and starting positions, from which r²SCAN relaxed it, with its middle held. A reconstruction may have been missed, and no other thickness was tried.", "The values leave out spin–orbit coupling."], "caution": "Some of these results are doubtful; see the notes after them.", "structure": {"cell": {"a": 4.846, "c": 9.748}, "sites": [["La", "2d", "1/3", "2/3", 0.2497], ["Au", "2d", "1/3", "2/3", 0.614], ["Au", "2d", "1/3", "2/3", 0.9085], ["Sn", "1a", 0, 0, 0], ["Bi", "1b", 0, 0, 0.5]], "relaxed_in": "r²SCAN", "starting_structure": "a calculated one from the Open Quantum Materials Database", "slab": {"atoms": 24, "thickness_A": 12.6, "surface_cell": {"a": 4.85, "b": 9.75, "gamma": 90.0}}}, "values": {"mean_surface_energy_J_per_m2": 0.9, "work_function_eV": [4.07, 4.46], "mean_tensile_surface_stress_averaged_over_directions_N_per_m": 1.9, "outer_atoms_move_out_from_slab_middle_A": [{"La": -0.43, "Au": {"least": -0.24, "greatest": 0.15}}, {"Sn": -0.29, "Bi": -0.12}]}, "ground_state": {"method": "r²SCAN", "program": "dft", "energy_above_hull_meV_per_atom": 14, "magnetic_order": "none"}, "notes_on_the_results": {"notes": ["Relaxing moves Au atoms by up to 1.7 Å, so the values are of a face that has rearranged, and may no longer end as it was cut.", "The cut breaks 8.5 La–Au (3.10 to 3.19 Å), 6.4 Au–Bi (3.01 Å), 6.4 Au–Sn (2.94 Å), 6.4 La–Bi (3.71 Å) and 6.4 La–Sn (3.71 Å) bonds per nm², besides 4.2 Au–Au (3.32 to 3.57 Å) contacts, for the two new faces together.", "Another cut of this face, which the learned potential puts about as low or lower, wasn't calculated to the end or failed a check."]}, "run_times": {"this_property": ["The learned potential PET-OMat, first guess at the structure, which DFT may not use (8 atoms): 11 s on 4 vCPUs (Intel Xeon).", "The learned potential PET-OMat, screening and relaxations of candidate slabs, 4 runs (at most 112 atoms): from 37 s (1 face) to 5.2 min (12 faces) on 16 vCPUs, summing to 7.7 min.", "r²SCAN relaxation in a fixed cell, 6 runs (cell with vacuum): from 24 s (16 atoms, 64 k-points, 5 steps) to 3.2 min (24 atoms, 32 k-points, 12 steps) on 16 vCPUs, summing to 11 min.", "r²SCAN single point, 12 runs: from 10 s (16 atoms, 144 k-points, cell with vacuum) to 12 min (48 atoms, 36 k-points, cell with vacuum) on 16 vCPUs, summing to 22 min.", "Together these used 11 vCPU-hours.", "These runs were for 6 cuts of its faces together."]}}